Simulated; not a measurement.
{"formula": "BaZnIn2Sn", "space_group": "I4mm", "property": "electron–phonon coupling and superconductivity", "method": {"name": "Harmonic phonons and their coupling to the electrons by linear response in PBEsol, with spin–orbit coupling, and then the isotropic Eliashberg equations, with an assumed μ* of 0.13, the conventional value (arXiv:cond-mat/9604124), which we take at the phonons' root mean square energy", "program": "dft", "known_error": "In our tests on 11 heavy superconductors it gave 0.4 to 3.4 times the measured transition temperatures, and typically 0.8 times."}, "notes": ["The mesh of phonons stands for a supercell 12 Å wide. The electrons' smearing of 0.4 eV, with which the phonons were calculated, can hide a weak charge-density wave. For the sums over the Fermi surface, the phonons and their coupling were interpolated onto a much denser mesh.", "A transition temperature of zero means that none was found down to 0.1 K.", "It's in PBEsol since we don't run r²SCAN's linear response with spin–orbit coupling."], "caution": "Some of these results are doubtful; see the notes after them.", "structure": {"cell": {"a": 4.89, "c": 11.639}, "sites": [["Ba", "2a", 0, 0, 0], ["Zn", "2a", 0, 0, 0.3719], ["In", "4b", 0, 0.5, 0.2579], ["Sn", "2a", 0, 0, 0.6034]], "relaxed_in": "r²SCAN", "starting_structure": "a guess, made by putting other elements into another crystal's structure, and relaxing or resizing it with learned potentials"}, "values": {"electron_phonon_coupling_lambda": 0.28, "lambda_by_the_element_that_moves": {"Ba": 0.06, "Zn": 0.04, "In": 0.12, "Sn": 0.06}, "three_lowest_branches_share_of_lambda_percent": 33, "most_strongly_coupled_share_of_the_zone_that_gives_half_of_lambda_percent": 28, "superconducting_temperature_K": 0.0, "superconducting_temperature_at_other_mu_star_K": {"0.10": 0, "0.16": 0}, "superconducting_temperature_anisotropic_K": 0.0, "sommerfeld_coefficient_with_phonon_enhancement_mJ_per_K2_per_mol_of_formula_units": 3.3, "states_of_both_spins_at_fermi_level_per_eV_per_atom": 0.22, "plasma_energy_eV": 3.3, "root_mean_square_fermi_speed_1e6_m_per_s": 0.73, "coupling_weighted_logarithmic_mean_phonon_energy_meV": 8.8, "coupling_weighted_root_mean_square_phonon_energy_meV": 11, "lambda_times_mean_square_phonon_energy_meV2": 34, "phonon_energy_below_which_half_of_lambda_lies_meV": 8.9, "highest_phonon_energy_meV": 23}, "ground_state": {"method": "r²SCAN", "program": "dft", "energy_above_hull_meV_per_atom": 7, "magnetic_order": "none"}, "notes_on_the_results": {"notes": ["The values aren't for the structure given, but for the one to which it relaxes again in PBEsol without spin–orbit coupling, where its volume is 3.5% smaller.", "With an eighth of the points on the mesh for the Fermi surface, λ comes out 1% lower. The full mesh's density of states is within 3% of the converged one. The phonons' own mesh wasn't refined. The phonons were calculated directly at none of the wavevectors that would double the primitive cell, so an instability there could be missed."]}, "run_times": {"this_property": ["PBEsol single point, 2 runs (5 atoms): 6 s (75 k-points) and 16 s (600 k-points) on 4 vCPUs (Intel Xeon).", "PBEsol relaxation (5 atoms, 256 k-points, 5 steps): 15 s on 4 vCPUs (Intel Xeon).", "PBEsol+SOC DFPT electron–phonon coupling with its ground state, Boltzmann resistivity and Eliashberg equations (5 atoms, 243 k-points, 9-point q-mesh, 9,000-point fine k- and q-mesh): 3.6 h on 60 vCPUs (Intel Xeon).", "Together these used 213 vCPU-hours."]}}